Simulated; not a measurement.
{"formula": "Co2VSe4", "space_group": "Cm", "property": "relaxed structure and formation energy", "method": {"name": "r²SCAN", "program": "dft", "known_error": "On magnetic metals in our tests, it missed measured formation enthalpies by 0.08 eV per atom and volumes by 2% on average. Its competing phases and elements may have used any of our builds. Put on one zero, their energies agreed within 0.13 meV per atom in nine of ten, but about one magnetic run in fifty ended in another state."}, "notes": ["A learned potential took the relaxation's first steps, and DFT finished it. No distortion of lower symmetry was looked for, except any that an order of spins or orbitals brings, so the crystal may be unstable against one.", "The hull is built from a list of measured and predicted phases of these elements, in the same method. Most of those were relaxed by a learned potential and then loosely by DFT, which in a few left the potential's cell as it was.", "In our tests the cohesive energies of 22 transition metals missed by 0.4 eV per atom on average, and a compound carries its elements' errors in proportion.", "The states at the Fermi level are averaged over about 0.1 eV.", "A label such as Co1 counts that element's sites, in the structure's order.", "Without a U, r²SCAN can turn an insulating sulfide or selenide with moments into a metal, as r²SCAN did GaV₄S₈ in our tests, though most such metals had no gap in HSE06 either.", "r²SCAN can give a metal moments that are too large, or that the real one lacks, and can choose the wrong order."], "values": {"formation_energy_eV_per_atom": -0.52, "energy_above_hull_meV_per_atom": 56, "cohesive_energy_eV_per_atom": 3.98, "band_gap_eV": 0.0, "states_at_fermi_level_per_eV_per_atom": 0.31, "unenhanced_sommerfeld_coefficient_mJ_per_K2_per_mol_of_atoms": 0.74, "density_g_per_cm3": 6.67, "volume_Å3_per_atom": 17.23, "magnetic_order": "ferromagnetic", "kind_of_order_is_decided_in_this_method": true, "net_moment_μB_per_formula_unit": 3.0, "dimensions_of_bonding": 3, "is_polar": true, "nearest_neighbours_Å": {"Co–Se": 2.37, "V–Se": 2.38}, "neighbours": {"Co1": "6 Se at 2.37 to 2.57 Å and 2 V at 3.01 Å [CoSe₆ octahedron, angles 80 to 103°]", "Co2": "6 Se (2 at 2.41, 2 at 2.46 and 2 at 2.59 Å) and 1 V at 2.75 Å [CoSe₆ octahedron, angles 85 to 94°]", "V": "6 Se at 2.38 to 2.71 Å and 3 Co (1 at 2.75 and 2 at 3.01 Å) [VSe₆ octahedron, uneven bonds, angles 76 to 101°]", "Se1": "2 Co at 2.37 and 2.41 Å and 2 V at 2.45 Å", "Se2": "1 V at 2.38 Å and 3 Co at 2.41 Å", "Se3": "4 Co (2 at 2.57 and 2 at 2.59 Å) and 1 V at 2.71 Å", "Se4": "3 Co (2 at 2.46 and 1 at 2.52 Å) and 2 V at 2.58 Å"}, "shortest_distances_of_other_pairs_Å": {"Co–Co": 3.08, "V–V": 3.56}, "lowest_mixture_of_other_formulas": [{"formula": "Co3Se4", "space_group": "Fd-3m", "share_of_atoms": 0.667, "formation_energy_eV_per_atom": -0.339, "structure_is_from": "the Materials Project"}, {"formula": "V3Se4", "space_group": "C2/m", "share_of_atoms": 0.333, "formation_energy_eV_per_atom": -1.047, "structure_is_from": "the Materials Project"}], "energy_above_that_mixture_meV_per_atom": 56}, "structure": {"cell": {"a": 12.635, "b": 3.556, "c": 6.036, "beta": 117.18}, "sites": [["Co", "2a", 0, 0, 0], ["Co", "2a", 0.2731, 0, 0.3108], ["V", "2a", 0.5146, 0, 0.6116], ["Se", "2a", 0.1492, 0, 0.8658], ["Se", "2a", 0.3697, 0, 0.7602], ["Se", "2a", 0.626, 0, 0.3196], ["Se", "2a", 0.9003, 0, 0.278]], "relaxed_in": "r²SCAN", "before_relaxation": {"source": "a calculated one from the Alexandria database", "space_group": "Cm", "cell": {"a": 12.513, "b": 3.428, "c": 6.046, "beta": 116.24}, "sites": [["Co", "2a", 0, 0, 0], ["Co", "2a", 0.2709, 0, 0.3238], ["V", "2a", 0.5181, 0, 0.6288], ["Se", "2a", 0.1562, 0, 0.8821], ["Se", "2a", 0.367, 0, 0.7626], ["Se", "2a", 0.6273, 0, 0.3272], ["Se", "2a", 0.9029, 0, 0.2906]]}}, "notes_on_the_results": {"notes": ["Through its 6 Se, Co1 shares a face with 1 Co, edges with 2 Co and 4 V, and corners with 6 Co (Co–Se–Co 122 to 132°). Through its 6 Se, Co2 shares faces with 1 Co and 1 V, edges with 2 Co, and corners with 6 Co (Co–Se–Co 122 to 132°) and 6 V. Through its 6 Se, V shares a face with 1 Co, edges with 4 Co and 2 V, and corners with 6 Co.", "The formation energy is relative to ferromagnetic fcc Co (lower in r²SCAN than its usual form), bcc V and trigonal Se.", "Another structure of this formula, one from the Materials Project in space group C2/m, lies 16 meV per atom below the crystal. That structure has a formation energy of −0.535 eV per atom and 17.6 Å³ per atom, and is listed with 7 atoms in its primitive cell. On its own mesh of k-points, that structure's gap is zero in r²SCAN (a full calculation may find another magnetic order, and a gap that differs by about 1 eV)."]}, "run_times": {"relaxation_and_ground_state": ["The learned potential PET-OMat, first guess at the structure, which DFT may not use (7 atoms): 11 s on 4 vCPUs (AMD EPYC).", "r²SCAN single point, 2 runs (7 atoms): 17 s (80 k-points, spin-polarised) and 18 s (384 k-points, light settings) on 4 vCPUs (Intel Xeon).", "r²SCAN single point, 37 runs (spin-polarised): from 10 s (7 atoms, 384 k-points, light settings) to 70 s (14 atoms, 240 k-points, light settings) on 16 vCPUs, summing to 15 min.", "r²SCAN relaxation, 6 runs (spin-polarised): from 29 s (7 atoms, 384 k-points, 8 steps) to 2.5 min (14 atoms, 160 k-points, 12 steps) on 16 vCPUs, summing to 7.8 min.", "r²SCAN single point with band energies, 2 runs (7 atoms, 768 k-points, spin-polarised): 26 s (bands at 37 k-points) and 37 s (bands at 483 k-points) on 16 vCPUs (AMD EPYC).", "Together these used 6.4 vCPU-hours."]}}